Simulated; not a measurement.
{"material": "amorphous SiO₂/largely crystalline HfO₂ with an oxide layer of 75% Y and 25% Sr", "family": "dipole layers between amorphous silica and largely crystalline hafnia", "design": {"dopant": "Sr", "codopant": "Y", "share": 75}, "added_cations_1e14_per_cm2": {"Sr": 1.81, "Y": 5.44}, "method": "Learned potentials made this structure. NEP89 quenched the two films, and PET-MAD relaxed them, and then, with every mass set to 25 u, melted the middle of the stack at 5000 K, held it at 3200 K for 4.5 ps, cooled it to 1400 K in 9 ps and then to 100 K, and relaxed it. r²SCAN at 500 eV (PAW, Γ point, dipole correction) then relaxed it for up to 12 steps, towards 0.12 eV/Å. Atoms tagged 0 stayed where the potentials put them, and those tagged 2 moved as one body. The undoped stacks' and crystalline oxides' values were calculated beforehand in the DFT code, with the same PAW files. A threshold shift is the vacuum step of a blank, which is the same stack with a layer of HfO₂, less this stack's.", "check_against_measurements": "This method missed its check: for six elements, differences between mean shifts were 0.32 V off, where 0.25 was allowed and predicting no change gives 0.44. That supports a large change's direction, and not its size. The other quantities are unchecked. Measured with Sr alone, in other stacks: the most negative of five caps of unknown dose (Kirsch et al., Applied Physics Letters, 2008), whose shifts were 0.25 to 0.6 V in size (Sivasubramani et al., VLSI Symposium 2007). Measured with Y alone, in other stacks: −0.14 V for 0.1 nm of its oxide, and −0.22 V for 0.7 nm (Zheng et al., IEEE Transactions on Electron Devices, 2022).", "limits": "There is no silicon channel, gate metal or fixed charge, and the layer was put at the interface by hand. The potentials have no explicit long-range electrostatics. PET-MAD's energies favour large dipoles more than r²SCAN's do, so it probably exaggerates differences between layers. The slab's free faces can set its gap. The melt's height is fixed by an assumed volume for each oxide, which the added thickness mostly repeats.", "note": "This is one small glass. Its step scatters from glass to glass by 0.6 to 1.2 V, depending on the layer, so only the mean of many is a prediction. A state's shares are as the DFT code divides it among the atoms, and another division would give other shares.", "zero_of_the_shifts": "The blank only adds HfO₂ to HfO₂, which should shift nothing, yet its vacuum step lies 0.26 ± 0.05 V from that of the stack with no layer, for an unknown cause. So the zero of these shifts is unsure by about that much, and those from the blank were mostly more negative than the measured ones.", "threshold_shift_of_all_cells_V": {"mean": -0.587, "standard_error": 0.08, "cells": 128, "mean_from_the_stack_with_no_layer": -0.322}, "r2SCAN": {"vacuum_step_hafnia_less_silica_eV": -1.374, "slab_gap_eV": 3.946, "highest_filled_state_shares": {"O": 0.95, "Si": 0.04, "Hf": 0.0, "Sr": 0.01, "Y": 0.0}, "lowest_empty_state_shares": {"O": 0.42, "Si": 0.0, "Hf": 0.56, "Sr": 0.0, "Y": 0.01}, "threshold_shift_V": -0.417, "largest_force_left_eV_per_angstrom": 0.098, "dopants": {"Sr": {"effective_coordination_number": 5.57, "oxygen_bond_angstrom": 2.549, "share_of_its_oxygens_on_Si": 0.67, "share_of_its_oxygens_on_Hf": 0.33}, "Y": {"effective_coordination_number": 5.03, "oxygen_bond_angstrom": 2.258, "share_of_its_oxygens_on_Si": 0.39, "share_of_its_oxygens_on_Hf": 0.57}}, "Si_O_Si_bridges": 43, "oxygens_on_one_Si": 10, "O_O_bonds": 0}, "structure_from_the_learned_potentials": {"cell_angstrom": [10.5, 10.5, 29.0], "elements": "O O Si O Si O Si O O O O Si O Si O O Si O O O O O O Si O O O O Si O O O Si Si Si O O Si O O Si O Si O O Si Si O O Si O Si Si O Si Si O O O O O O O O O O O Si O O Si Si Hf O O Hf O Hf Hf O O O O O O Hf O Hf O O O O O Hf Hf O Hf Hf O O Hf Hf O O Hf Hf Hf O O Hf O Hf O O O O O O Hf Hf O O O Hf O Hf O O O O O O O O O O O O Hf O O O Hf Hf O O O Sr Y O Y Y Sr Y Y O O O O O Y O O", "tags": "1110001100010010101011111100111101111010010011000101000010111001101101012222221122122222112122221221112112112121112222121212112111211111211211211111111111111111111", "positions_angstrom": [[6.56, 2.402, 10.113], [2.791, 5.514, 9.976], [1.542, 6.34, 13.774], [10.055, 2.446, 8.889], [4.059, 4.326, 5.939], [10.076, 6.903, 7.731], [2.075, 6.708, 10.778], [7.444, 9.406, 11.9], [9.13, 8.247, 5.852], [6.52, 6.773, 7.694], [8.006, 0.011, 5.784], [4.305, 8.708, 10.512], [5.602, 4.932, 5.873], [1.937, 6.441, 5.631], [1.154, 7.466, 9.684], [5.473, 0.71, 6.522], [6.656, 4.353, 12.188], [7.048, 4.171, 7.926], [6.261, 9.413, 18.371], [9.766, 10.467, 7.637], [8.761, 0.293, 10.011], [5.491, 7.95, 9.722], [3.572, 9.734, 9.493], [3.096, 0.783, 9.386], [4.788, 4.032, 9.451], [7.974, 3.505, 12.709], [3.003, 5.303, 5.093], [2.064, 6.485, 7.256], [8.605, 9.367, 10.758], [5.286, 3.419, 12.168], [2.079, 3.298, 9.026], [6.438, 5.461, 13.344], [3.913, 1.186, 6.366], [10.313, 10.177, 12.95], [6.395, 3.892, 9.42], [4.828, 9.443, 11.836], [1.278, 6.361, 12.132], [9.46, 9.825, 6.147], [6.943, 4.863, 10.65], [7.665, 1.368, 7.979], [1.809, 9.397, 5.888], [8.124, 8.148, 9.73], [6.841, 5.403, 6.87], [6.835, 9.361, 7.898], [9.996, 9.272, 11.594], [0.902, 2.535, 9.853], [6.793, 7.977, 8.753], [0.389, 10.054, 5.363], [3.007, 0.001, 5.656], [6.13, 9.932, 12.646], [3.948, 2.685, 5.647], [3.27, 4.355, 8.979], [1.074, 7.456, 8.092], [0.328, 6.162, 5.326], [9.141, 1.09, 8.653], [9.542, 6.713, 6.204], [7.882, 1.825, 14.812], [3.537, 4.511, 7.42], [4.079, 1.544, 10.506], [6.014, 1.066, 12.416], [9.649, 9.43, 14.176], [3.166, 1.264, 7.811], [1.465, 8.93, 7.451], [0.648, 3.196, 11.24], [3.293, 7.668, 11.185], [2.218, 7.992, 5.126], [9.868, 3.296, 14.421], [5.432, 2.037, 11.24], [8.254, 5.712, 6.091], [1.58, 1.007, 9.903], [6.946, 0.243, 7.028], [8.794, 2.361, 13.592], [9.872, 8.782, 23.47], [2.868, 2.285, 21.901], [8.117, 4.689, 23.896], [8.12, 0.875, 22.381], [9.866, 2.287, 21.898], [4.619, 0.875, 22.384], [4.588, 5.415, 17.782], [8.121, 8.829, 19.967], [2.868, 7.532, 21.884], [1.12, 9.927, 23.902], [9.87, 1.209, 18.065], [8.123, 9.931, 23.902], [9.87, 5.005, 22.082], [6.37, 8.784, 23.474], [6.368, 10.259, 22.092], [1.121, 6.12, 22.364], [0.717, 3.9, 19.872], [6.448, 6.726, 18.11], [4.616, 9.93, 23.907], [4.595, 8.898, 20.078], [9.875, 7.533, 21.882], [2.87, 3.538, 23.482], [6.369, 3.541, 23.478], [8.117, 2.245, 23.853], [4.339, 10.318, 18.537], [9.868, 3.539, 23.48], [9.871, 10.259, 22.086], [8.007, 7.158, 15.529], [8.179, 10.286, 18.471], [2.738, 2.85, 16.688], [4.621, 2.243, 23.858], [6.062, 4.191, 18.664], [6.319, 7.854, 19.807], [1.12, 0.874, 22.38], [10.045, 2.345, 19.879], [1.126, 6.654, 20.161], [1.119, 7.484, 23.84], [7.903, 5.256, 18.254], [1.12, 4.683, 23.898], [1.272, 5.055, 18.452], [2.658, 7.458, 14.247], [4.472, 9.947, 16.537], [6.37, 5.006, 22.076], [8.122, 7.49, 23.835], [6.365, 2.286, 21.897], [2.871, 5.003, 22.084], [3.019, 7.577, 19.822], [8.12, 6.124, 22.362], [2.544, 9.28, 18.858], [4.621, 4.687, 23.898], [8.08, 6.283, 20.182], [2.869, 8.781, 23.472], [0.909, 0.88, 20.175], [9.728, 7.514, 19.77], [1.115, 2.24, 23.855], [4.647, 6.341, 20.09], [1.156, 9.789, 16.337], [8.54, 3.497, 19.005], [6.372, 7.536, 21.883], [7.038, 1.495, 17.807], [9.85, 6.157, 18.187], [3.096, 4.07, 18.33], [8.162, 1.18, 20.228], [8.107, 4.506, 16.411], [4.623, 7.49, 23.835], [8.205, 9.626, 16.646], [6.573, 2.413, 19.537], [2.869, 10.258, 22.088], [2.795, 6.517, 18.112], [4.99, 1.234, 19.837], [4.62, 6.122, 22.363], [1.105, 0.012, 18.231], [3.074, 1.652, 15.086], [4.364, 4.059, 16.116], [5.933, 9.616, 14.204], [1.53, 2.598, 13.242], [9.095, 2.605, 16.516], [0.11, 6.489, 14.544], [9.845, 8.363, 15.909], [4.34, 5.647, 14.438], [5.632, 1.396, 15.342], [6.332, 8.428, 16.191], [2.715, 9.806, 14.898], [2.304, 4.905, 14.069], [4.853, 6.677, 16.164], [10.148, 9.038, 18.51], [2.774, 1.229, 17.873], [1.385, 10.492, 13.228], [8.602, 5.455, 14.488], [9.57, 1.194, 12.785], [0.878, 3.638, 16.95]]}, "structure_after_r2SCAN": {"cell_angstrom": [10.5, 10.5, 29.0], "elements": "O O Si O Si O Si O O O O Si O Si O O Si O O O O O O Si O O O O Si O O O Si Si Si O O Si O O Si O Si O O Si Si O O Si O Si Si O Si Si O O O O O O O O O O O Si O O Si Si Hf O O Hf O Hf Hf O O O O O O Hf O Hf O O O O O Hf Hf O Hf Hf O O Hf Hf O O Hf Hf Hf O O Hf O Hf O O O O O O Hf Hf O O O Hf O Hf O O O O O O O O O O O O Hf O O O Hf Hf O O O Sr Y O Y Y Sr Y Y O O O O O Y O O", "tags": "1110001100010010101011111100111101111010010011000101000010111001101101012222221122122222112122221221112112112121112222121212112111211111211211211111111111111111111", "positions_angstrom": [[6.547, 2.34, 10.041], [2.852, 5.524, 9.963], [1.802, 6.137, 13.69], [10.055, 2.446, 8.889], [4.059, 4.326, 5.939], [10.076, 6.903, 7.731], [2.095, 6.696, 10.751], [7.554, 9.32, 11.833], [9.13, 8.247, 5.852], [6.52, 6.773, 7.694], [8.006, 0.011, 5.784], [4.314, 8.713, 10.49], [5.602, 4.932, 5.873], [1.937, 6.441, 5.631], [1.148, 7.43, 9.676], [5.473, 0.71, 6.522], [6.88, 4.208, 12.098], [7.048, 4.171, 7.926], [6.531, 9.148, 18.135], [9.766, 10.467, 7.637], [8.769, 0.272, 9.997], [5.498, 7.943, 9.718], [3.611, 9.769, 9.486], [3.099, 0.804, 9.394], [4.797, 4.01, 9.456], [8.176, 3.282, 12.48], [3.003, 5.303, 5.093], [2.064, 6.485, 7.256], [8.69, 9.302, 10.669], [5.436, 3.366, 12.164], [2.08, 3.312, 9.027], [6.754, 5.312, 13.257], [3.913, 1.186, 6.366], [10.576, 9.978, 12.735], [6.399, 3.845, 9.384], [4.882, 9.399, 11.822], [1.342, 6.292, 12.104], [9.46, 9.825, 6.147], [7.041, 4.781, 10.576], [7.665, 1.368, 7.979], [1.809, 9.397, 5.888], [8.161, 8.102, 9.658], [6.841, 5.403, 6.87], [6.835, 9.361, 7.898], [10.134, 9.13, 11.377], [0.89, 2.566, 9.85], [6.793, 7.977, 8.753], [0.389, 10.054, 5.363], [3.007, 0.001, 5.656], [6.242, 9.857, 12.556], [3.948, 2.685, 5.647], [3.286, 4.351, 8.975], [1.074, 7.456, 8.092], [0.328, 6.162, 5.326], [9.141, 1.09, 8.653], [9.542, 6.713, 6.204], [8.14, 1.609, 14.561], [3.537, 4.511, 7.42], [4.061, 1.564, 10.556], [6.112, 0.987, 12.327], [9.962, 9.189, 13.955], [3.166, 1.264, 7.811], [1.465, 8.93, 7.451], [0.627, 3.236, 11.229], [3.273, 7.705, 11.142], [2.218, 7.992, 5.126], [10.124, 3.096, 14.182], [5.478, 1.989, 11.217], [8.254, 5.712, 6.091], [1.59, 1.04, 9.928], [6.946, 0.243, 7.028], [9.051, 2.17, 13.351], [10.153, 8.474, 23.176], [3.149, 1.977, 21.607], [8.398, 4.381, 23.602], [8.402, 0.567, 22.087], [10.147, 1.979, 21.604], [4.9, 0.567, 22.09], [4.861, 5.148, 17.548], [8.41, 8.537, 19.682], [3.15, 7.225, 21.59], [1.401, 9.619, 23.608], [10.145, 0.936, 17.783], [8.404, 9.623, 23.608], [10.151, 4.698, 21.788], [6.652, 8.476, 23.18], [6.65, 9.952, 21.798], [1.403, 5.813, 22.07], [0.977, 3.624, 19.585], [6.744, 6.457, 17.844], [4.898, 9.622, 23.613], [4.862, 8.59, 19.813], [10.156, 7.225, 21.588], [3.152, 3.23, 23.188], [6.65, 3.234, 23.183], [8.399, 1.937, 23.559], [4.592, 10.04, 18.324], [10.149, 3.231, 23.186], [10.152, 9.952, 21.792], [8.293, 6.938, 15.35], [8.44, 10.02, 18.212], [2.996, 2.582, 16.462], [4.902, 1.935, 23.564], [6.334, 3.916, 18.415], [6.602, 7.572, 19.53], [1.401, 0.566, 22.086], [10.324, 2.059, 19.593], [1.398, 6.35, 19.874], [1.401, 7.177, 23.546], [8.171, 4.974, 18.0], [1.401, 4.375, 23.604], [1.526, 4.789, 18.173], [2.956, 7.223, 14.102], [4.706, 9.692, 16.348], [6.651, 4.698, 21.782], [8.404, 7.183, 23.541], [6.646, 1.978, 21.603], [3.153, 4.695, 21.79], [3.282, 7.286, 19.533], [8.402, 5.816, 22.068], [2.787, 9.006, 18.63], [4.902, 4.38, 23.604], [8.371, 5.995, 19.906], [3.151, 8.474, 23.178], [1.169, 0.586, 19.899], [10.011, 7.229, 19.478], [1.397, 1.932, 23.56], [4.92, 6.046, 19.785], [1.464, 9.566, 16.056], [8.802, 3.208, 18.74], [6.653, 7.228, 21.589], [7.259, 1.232, 17.56], [10.12, 5.88, 17.908], [3.35, 3.812, 18.079], [8.439, 0.891, 19.947], [8.383, 4.251, 16.162], [4.905, 7.182, 23.541], [8.444, 9.422, 16.378], [6.844, 2.146, 19.29], [3.151, 9.95, 21.794], [3.05, 6.25, 17.818], [5.262, 0.96, 19.606], [4.902, 5.814, 22.069], [1.386, -0.261, 17.947], [3.336, 1.412, 14.854], [4.647, 3.768, 15.89], [6.086, 9.497, 14.098], [1.809, 2.37, 13.004], [9.379, 2.359, 16.247], [0.432, 6.251, 14.563], [10.125, 8.155, 15.724], [4.616, 5.352, 14.236], [5.915, 1.236, 15.272], [6.587, 8.184, 15.962], [3.044, 9.565, 14.618], [2.561, 4.684, 13.837], [5.127, 6.401, 15.944], [10.425, 8.756, 18.203], [3.053, 0.976, 17.656], [1.658, 10.267, 12.963], [8.92, 5.276, 14.3], [9.85, 0.995, 12.583], [1.128, 3.353, 16.686]]}, "run_times": ["melt and quench of 2 cells with the learned potential PET-MAD, 64 runs (163 atoms): 2,223 to 6,086 s each on 4 vCPUs (AMD EPYC, Intel Xeon).", "r²SCAN relaxation, 128 runs (163 atoms): 107 to 1,267 s each on 16 vCPUs (AMD EPYC, Intel Xeon).", "HSE06 single point, 4 runs (163 atoms): 440 to 743 s each on 16 vCPUs (AMD EPYC)."]}